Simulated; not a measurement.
{"formula": "MgGa2Br2Cl6", "space_group": "P-3", "property": "relaxed structure and formation energy", "method": {"name": "r²SCAN+rVV10", "program": "dft", "known_error": "On layered crystals in our tests, it missed measured formation enthalpies by 0.08 eV per atom and volumes by 1.9% on average. Its competing phases and elements may have used any of our builds. Put on one zero, their energies agreed within 0.13 meV per atom in nine of ten, but about one magnetic run in fifty ended in another state."}, "notes": ["A learned potential took the relaxation's first steps, and DFT finished it. No distortion of lower symmetry was looked for, except any that an order of spins or orbitals brings, so the crystal may be unstable against one.", "The hull is built from a list of measured and predicted phases of these elements, in the same method. Most of those were relaxed by a learned potential and then loosely by DFT, which in a few left the potential's cell as it was.", "Our list of phases has no other structure of this formula, so none was compared.", "The gap of a halide in r²SCAN+rVV10 is typically 25 to 35% too narrow, by our tests."], "structure": {"cell": {"a": 6.152, "c": 10.577}, "sites": [["Mg", "1a", 0, 0, 0], ["Ga", "2d", "1/3", "2/3", 0.2155], ["Br", "2d", "1/3", "2/3", 0.428], ["Cl", "6g", -0.0034, 0.3295, 0.1387]], "relaxed_in": "r²SCAN+rVV10", "before_relaxation": {"source": "a calculated one from the Alexandria database", "space_group": "P-3", "cell": {"a": 6.312, "c": 11.355}, "sites": [["Mg", "1a", 0, 0, 0], ["Ga", "2d", "1/3", "2/3", 0.2046], ["Br", "2d", "1/3", "2/3", 0.405], ["Cl", "6g", 0.0067, 0.3299, 0.1316]]}}, "values": {"formation_energy_eV_per_atom": -1.465, "energy_above_hull_meV_per_atom": 39, "cohesive_energy_eV_per_atom": 3.17, "band_gap_eV": 3.84, "gap_is_direct": false, "least_direct_gap_eV": 4.01, "density_g_per_cm3": 2.57, "volume_Å3_per_atom": 31.52, "magnetic_order": "none", "dimensions_of_bonding": 2, "is_polar": false, "nearest_neighbours_Å": {"Ga–Cl": 2.23, "Ga–Br": 2.25, "Mg–Cl": 2.51}, "neighbours": {"Mg": "6 Cl at 2.51 Å [MgCl₆ octahedron]", "Ga": "3 Cl at 2.23 Å and 1 Br at 2.25 Å [GaCl₃Br tetrahedron]", "Br": "1 Ga at 2.25 Å", "Cl": "1 Ga at 2.23 Å and 1 Mg at 2.51 Å"}, "lowest_mixture_of_other_formulas": [{"formula": "MgGa2Cl8", "space_group": "C2/c", "share_of_atoms": 0.667, "formation_energy_eV_per_atom": -1.62, "structure_is_by_analogy": true}, {"formula": "GaBr3", "space_group": "P2_1/c", "share_of_atoms": 0.242, "formation_energy_eV_per_atom": -0.912, "structure_is_from": "the Materials Project"}, {"formula": "MgCl2", "space_group": "R-3m", "share_of_atoms": 0.091, "formation_energy_eV_per_atom": -2.229, "structure_is_from": "the Materials Project"}], "energy_above_that_mixture_meV_per_atom": 39}, "notes_on_the_results": {"notes": ["Through its 6 Cl, Mg shares corners with 6 Ga. Through its 1 Br and 3 Cl, Ga shares corners with 3 Mg.", "The strongest bonds, judged by their lengths, form layers, and the shortest contact between those is Br–Br at 3.86 Å.", "The formation energy is relative to hcp Mg, α-Ga, solid Br₂ and Cl₂ molecules.", "No moments survive from a start with parallel spins.", "The band gap is indirect, from a point near k = (0.67, −0.33, 0.21) to Γ. The least direct gap lies at Γ. Here k is in the reciprocal axes of the conventional cell."]}, "run_times": {"relaxation_and_ground_state": ["The learned potential PET-MAD, first guess at the structure, which DFT may not use (11 atoms): 16 s on 4 vCPUs (AMD EPYC).", "r²SCAN+rVV10 single point (11 atoms, 32 k-points, spin-polarised): 18 s on 4 vCPUs (Intel Xeon).", "r²SCAN+rVV10 relaxation, 2 runs (11 atoms): 11 s (150 k-points, 2 steps) and 12 s (32 k-points, 9 steps) on 16 vCPUs (Intel Xeon).", "r²SCAN+rVV10 single point with band energies (11 atoms, 36 k-points, bands at 51 k-points): 10 s on 16 vCPUs (Intel Xeon).", "r²SCAN+rVV10 single point with band energies, 2 runs (11 atoms, 36 k-points): 13 s (bands at 25 k-points) and 16 s (bands at 21 k-points) on 4 vCPUs (Intel Xeon).", "Together these used 13 vCPU-minutes."]}}